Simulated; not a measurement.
{"formula": "TiTaAuC", "space_group": "R3m", "property": "electric field gradients and quadrupole couplings", "method": {"name": "r²SCAN", "program": "dft", "known_error": "These runs use's own PAW data, which differ from the ground state's."}, "notes": ["The gradients are for atoms at rest. Vzz is the tensor's principal value of largest size. A coupling is the size of eQVzz/h, for the isotope's tabulated quadrupole moment Q (Stone, IAEA, INDC(NDS)-0833, 2021).", "Spin–orbit coupling is left out, which can move the gradients at and beside Ta and Au. In our tests it moved some heavy elements' by next to nothing, and Bi's in Bi₂Se₃ by over half."], "caution": "Some of these results are doubtful; see the notes after them.", "values": {"sites": {"Ti": {"Vzz_1e21_V_per_m2": 0.99, "asymmetry": 0.0, "isotope": "49Ti", "quadrupole_coupling_size_MHz": 5.89, "highest_NQR_line_MHz": 1.26}, "Ta": {"Vzz_1e21_V_per_m2": 12.4, "asymmetry": 0.0, "isotope": "181Ta", "quadrupole_coupling_size_MHz": 950, "highest_NQR_line_MHz": 204}, "Au": {"Vzz_1e21_V_per_m2": -37.0, "asymmetry": 0.0, "Vzz_axis": "along c", "isotope": "197Au", "quadrupole_coupling_size_MHz": 490, "highest_NQR_line_MHz": 245}, "C": {"Vzz_1e21_V_per_m2": 0.22, "asymmetry": 0.0}}}, "structure": {"cell": {"a": 3.109, "c": 20.538}, "sites": [["Ti", "3a", 0, 0, 0], ["Ta", "3a", 0, 0, 0.2194], ["Au", "3a", 0, 0, 0.7752], ["C", "3a", 0, 0, 0.6102]], "relaxed_in": "r²SCAN", "starting_structure": "a calculated one from the Alexandria database"}, "ground_state": {"method": "r²SCAN", "program": "dft", "energy_above_hull_meV_per_atom": 101, "magnetic_order": "none"}, "notes_on_the_results": {"notes": ["By Löwdin's projections in the DFT code, Au's d orbitals hold 9.58 electrons, and dxy + dx²−y² − (dxz + dyz)/2 − dz² is +0.07, with z along the axis of Vzz. These counts move charge from anions to cations, so they compare only between sites with like neighbours, and to about 0.03 electron. A positive imbalance makes Vzz more positive, but uneven p orbitals, which aren't counted, often outweigh it.", "The gradient at Au is less sure than the known error says. Those of linear gold(I) were 11 to 38% too small, and those of square-planar gold(III) up to 1.9 mm/s off, most of all where the measured one is near zero.", "At Ti, Ta and C, a coarser mesh of k-points may change the gradient by up to a quarter, or by 0.04 × 10²¹ V/m² where it is small."]}, "run_times": {"this_property": ["r²SCAN single point with electric field gradients (4 atoms, 19,494 k-points): 5.0 min on 4 vCPUs (Intel Xeon).", "r²SCAN single point with electric field gradients on a coarser k-mesh as a check (4 atoms, 7,744 k-points): 47 s on 4 vCPUs (Intel Xeon).", "r²SCAN single point (4 atoms, 4,624 k-points): 38 s on 4 vCPUs (AMD EPYC).", "Together these used 26 vCPU-minutes."]}}